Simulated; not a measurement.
{"formula": "Ag2O", "space_group": "Pn-3m", "property": "point defect", "of": {"defect": "interstitial H"}, "method": {"name": "r²SCAN supercell at one k-point, searched from several starting structures in PBEsol, corrected for its size, and set against HSE06's band edges", "program": "VASP 6.6.1, with our DFT code for the band edges and the permittivity, and pydefect 0.10.1 for the correction", "known_error": "This sort of defect wasn't checked systematically, but donors' levels deeper than 0.1 eV were 0.4 eV from measured ones on average, and anion vacancies' 0.6 eV; formation energies were 0.5 eV off for Schottky and Frenkel pairs, nearly all in halides, and a like calculation of neutral oxygen vacancies was 0.8 eV off."}, "notes": ["Charges from +1 to −1 were calculated, in a supercell of 48 atoms whose images lie 9.5 Å apart. There, at one mean-value k-point, away from Γ, VASP relaxed twelve defect structures with PBEsol, and then, with r²SCAN, the best at each charge that the defect held. A relaxation stops, often at its first step in the second functional, once it is predicted to gain under 4 meV more in the first or 8 meV in the second, and that gain is counted. One that runs out of steps may have up to 50 meV left. The size correction (after Kumagai and Oba) uses a static permittivity of 6.9, from our DFT code's perturbation theory with r²SCAN. That functional gives this crystal a direct gap of only 0.24 eV, so the permittivity is a rough one, from a coarse k-mesh that avoids the points of high symmetry.", "Only the nearest neighbours are listed, so longer bonds may be left out.", "The remaining notes are on the crystal's structure and ground state.", "r²SCAN puts Cu's and Ag's filled d levels too high, so such a compound's gap is typically 0.8 to 1.5 eV too narrow, and can close."], "caution": "Some of these results are doubtful; see the notes after them.", "structure": {"origin_choice": 2, "cell": {"a": 4.757}, "sites": [["Ag", "4b", 0, 0, 0], ["O", "2a", 0.25, 0.25, 0.25]], "relaxed_in": "r²SCAN", "starting_structure": "a measured one from the Crystallography Open Database"}, "values": {"stable_charges": null, "transition_levels": null, "formation_energy_with_fermi_level_at_valence_band_top_eV": null, "formation_energy_with_fermi_level_in_mid_gap_eV": null}, "ground_state": {"method": "r²SCAN", "program": "our DFT code", "energy_above_hull_meV_per_atom": 0, "magnetic_order": "none"}, "notes_on_the_results": {"notes": ["The band edges are HSE06's, by our DFT code, 1.1 eV apart. Aligned by the mean electrostatic potential, HSE06's valence-band top lies 0.60 eV below r²SCAN's, and its conduction-band bottom 0.30 eV above r²SCAN's, whose gap is 0.24 eV with the supercell's settings. Unless it is said below, a deep level stays put while those edges move, so its depth changes by that edge's shift.", "The defect's levels aren't settled, since at a charge of −1 the whole cell rearranged. Started from the same rearrangement, the perfect supercell gains nothing that matters in PBEsol, so the rearrangement is the defect's own, and reaches too far for this cell.", "The study goes on without counting those runs of the defect, so none of the numbers below is settled. As the Fermi level rises through the gap, the defect's charge goes from +1 to 0. (+1/0) is shallow: no deeper state of its electron was found, and a hydrogen-like model with a calculated band mass of 0.53 free-electron masses binds it by roughly 0.15 eV.", "At a charge of +1, it has 1 O at 0.97 Å, and one Ag atom has moved 1.1 Å away from it.", "Formation energy, not settled: 1.33 eV with the Fermi level in mid-gap (0.76 eV at the valence-band top and 1.75 eV at the conduction-band bottom), with a chemical potential, counted from the element at 0 K, of −1.42 eV for H, in equilibrium with solid Ag₃O from the Materials Project and solid H₂O from the Materials Project. By these energies the crystal can't form from O₂ at 1000 K and 1 bar (−1.10 eV for O), so the growth that needs the least of that gas is taken, whether or not it is the best. Steam and other gaseous compounds are counted only as solids at 0 K, so in a crystal that hydrogen reduces easily the true energy is higher. From H₂ gas at 1000 K and 1 bar, whatever else that would form, H⁺ costs 0.05 eV with the Fermi level at the valence-band top.", "At a charge of −1 at least one starting structure didn't settle, or rearranged the whole cell, and is left out.", "These further numbers aren't settled. Another state at a charge of −1 isn't counted, since the whole cell rearranged. If it is counted, then by r²SCAN's own states, at +1, 0 and −1, the uncounted state at a charge of −1 misses being stable by 0.28 eV. A carrier in a wide orbital is counted from its band edge there, and moves with it from r²SCAN to HSE06. The energy of so spread an electron depends on the cell. At its one k-point, the perfect crystal's lowest empty level lies 0.49 eV above the conduction-band bottom."]}, "run_times": {"this_property": ["Our DFT code, r²SCAN single point (6 atoms, 5×5×5 k-mesh): 7 s on 4 vCPUs (Intel Xeon).", "Our DFT code, HSE06 single point (6 atoms, 128 k-points): 10 s on 16 vCPUs (AMD EPYC).", "Our DFT code, r²SCAN single point with band energies (6 atoms, 256 k-points, bands at 4 k-points): 9 s on 4 vCPUs (Intel Xeon).", "Our DFT code, r²SCAN DFPT permittivity and Born charges with their ground state (6 atoms, 5×5×5 k-mesh): 2.3 min on 4 vCPUs (Intel Xeon).", "Our DFT code, r²SCAN DFPT Γ-point phonons with their ground state (6 atoms, 5×5×5 k-mesh): 10 min on 4 vCPUs (Intel Xeon).", "pydefect, finite-size charge corrections, 13 runs: 2 to 4 s each on 4 vCPUs (Intel Xeon), summing to 31 s.", "Its runs, timed or not, include those on the perfect crystal, and any on an element, but not those behind its hull of competing phases."]}}